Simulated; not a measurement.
{"formula": "Ni3TeO6", "space_group": "R3", "property": "spontaneous polarisation and its reversal", "method": {"name": "r²SCAN+U (U = 2.4 eV on Ni), with a search for a non-polar structure from which the Berry phase could be followed, at 0 K", "program": "The DFT code, with our own scripts for that search", "known_error": "The search can miss a real ferroelectric, as in our tests it did NaNO₂, which reverses by turning its groups."}, "notes": ["The values leave out spin–orbit coupling.", "The remaining notes are on the crystal's structure and ground state.", "In our tests on oxides of divalent Mn or Ni, the gap in r²SCAN with a U was mostly too narrow, by up to 1.8 eV.", "r²SCAN+U can choose the wrong magnetic order, or give one to a crystal that really has none."], "caution": "The crystal's structure or ground state is in some doubt; see the notes after the results.", "values": {"spontaneous_polarisation_μC_per_cm2": null, "switching_barrier_upper_bound_meV_per_atom": null, "polar_well_depth_upper_bound_meV_per_atom": null, "ideal_switching_field_upper_bound_MV_per_cm": null}, "structure": {"cell": {"a": 5.117, "c": 13.805}, "sites": [["Ni", "3a", 0, 0, 0], ["Ni", "3a", 0, 0, 0.2025], ["Ni", "3a", 0, 0, 0.4933], ["Te", "3a", 0, 0, 0.694], ["O", "9b", 0.0308, 0.6916, 0.764], ["O", "9b", 0.0405, 0.3706, 0.2694]], "relaxed_in": "r²SCAN+U (U = 2.4 eV on Ni)", "starting_structure": "a measured one from the Crystallography Open Database"}, "ground_state": {"method": "r²SCAN+U", "program": "dft", "energy_above_hull_meV_per_atom": 0, "magnetic_order": "antiferromagnetic"}, "notes_on_the_results": {"notes": ["No polarisation is given. It would be the change from a non-polar structure that lies halfway between the crystal and a copy with its whole polarisation reversed. No such structure was found in the crystal's own cell that the atoms could reach by moving directly, without colliding, by up to 1.2 Å each and 0.56 Å as a root mean square. A non-polar structure that leads to no such copy may still lie within those distances. Routes that move the atoms far, as a large turn of a group does, or that shear the cell much, as sliding layers do, aren't tried. Nor are those in which spins turn over, or electrons hop between atoms.", "The remaining notes are on the crystal's structure and ground state.", "Learned potentials relaxed some other structures of this formula and put them higher, and DFT didn't calculate them, so one may still be lower."]}}